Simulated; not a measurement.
{"film": "amorphous TeO₂", "guest": "Cs", "method": "Plane-wave PAW DFT in our DFT code, at Γ, in fixed periodic cells with one added atom of the guest. Many starts were proposed by a learned potential, and r²SCAN found every structure here, with a cutoff of 330 eV, coarse grids and a held total spin. Energies are single points at those structures, with a free spin and the program's search for lower electronic states, in r²SCAN, r²SCAN+rVV10 and PBEsol at 570 eV, and in HSE06 and DD-PBE0 at 510 eV. (The cutoffs are smooth, and the program's warnings quote their upper ends, 10% higher.) Another method may prefer another site, spin or path than r²SCAN's. DD-PBE0 is PBE0 with 1/ε∞ of exact exchange, here 0.22. A full shell with a wide gap was tested for a magnetic state only in r²SCAN. There is no spin–orbit coupling, and no thermal or zero-point term. A cell's highest filled and lowest empty Kohn–Sham levels are given where they lie at the guest, shifted for its images, which can put them outside the gap.", "cells": "The film is modelled by 6 periodic cells, with no surface, which were chosen from 8 for a low energy and a wide gap. First the learned potential PET-MAD-S 1.6 quenched them from the melt at a median rate of about 50 K/ps, with springs to keep hot anions from pairing. r²SCAN, in an earlier build of our DFT code, then aged each by keeping whichever of over 100 local disturbances lowered it, and r²SCAN+rVV10 relaxed it to zero stress. This record uses 2 of them.", "check_against_measurements": "We found no measured energy of solution or charge level to check these against. Ten ions' bonds in silica, two silicate glasses and As₂Se₃ were a mean of 3.7% from those in X-ray absorption, and mostly too long, which missed our mark of 3%. The measured ions have compensating charges nearby, which these lack, and six are in a glass of another composition.", "known_errors": "Cells scatter by a median 0.14 eV, and in 10 trials another seed's first search moved the stablest energy by a mean of 0.15 eV (each about 6% of a typical one), and at worst by 0.65 eV. In cells four times as large, 9 energies at charge +1 moved by a mean of 0.02 eV (about 1%), 16 at +2 by 0.10 eV (2%), and 10 at higher charges by 0.25 eV (5%), and at worst by 0.53 eV. About a tenth of charged sites have a potential that is centred away from the guest, and can be further off. VASP's r²SCAN, at the same structures, differed from 21 energies of solution by a mean of 0.04 eV (1.5%). A search twice as hard found a site over 0.1 eV lower for 16 of 81 charges, and ended that much higher for 3. Real films have rarer and deeper sites, and other defects, than a few small cells do, and their density may differ.", "film_alone": {"atoms_in_a_cell": {"O": 68, "Te": 34}, "density_g_per_cm3": 5.61, "r²SCAN_permittivity_at_Γ_as_a_median_of_three_cells": {"static": 24.56, "optical": 4.49}, "gap_at_Γ_eV": {"r²SCAN": 3.12, "r²SCAN+rVV10": 3.09, "PBEsol": 2.74, "HSE06": 3.91, "DD-PBE0": 4.42}}, "definitions": "An energy of solution is that of moving one atom from its own crystal (bcc Cs, relaxed in each semilocal method on a dense mesh), or from the vacuum, to the lowest site found in a cell. Any electrons go to or from the middle of that method's gap. A real contact sets another Fermi level, and each eV higher adds the charge × 1 eV, so a negative energy needn't mean that the metal dissolves. A charge is the whole cell's, and needn't be the guest's oxidation state. Its images are corrected by Kumagai and Oba's scheme. Charges from 0 to +1 were tried. A learned potential relaxed over 100 starts in a cell, in its voids and its bonds, and at each charge r²SCAN relaxed the lowest few and some others. The guest replaces no atom, so a slow reaction with the film could end lower. A charge has values only if r²SCAN leaves no loose electron, hole or spin in the film in at least half of the cells, though the film's own bonds may take up or give a pair of electrons. A level under 0 or over the gap lies in a band. Two of the film's atoms count as bonded up to 0.33 Å over their covalent radii's sum, unless both are Si, Ge, B or P and they share two or more N, O or C neighbours. A bond is listed as broken or made only if their distance also changes by over 0.5 Å, and a metal's contacts with metals, Si or Ge aren't listed.", "stablest_charge_at_mid-gap": {"r²SCAN": "+1", "r²SCAN+rVV10": "+1", "PBEsol": "+1", "HSE06": "+1", "DD-PBE0": "+1"}, "its_mean_energy_of_solution_eV": {"from_its_crystal": {"r²SCAN": -2.15, "r²SCAN+rVV10": -2.57, "PBEsol": -2.37}, "from_the_free_atom": {"r²SCAN": -2.83, "r²SCAN+rVV10": -3.34, "PBEsol": -3.15, "HSE06": -2.67, "DD-PBE0": -2.64}}, "references'_moments_μB": {"the_free_atom": 1.0}, "methods_agree_on": {"the_sign_from_its_crystal": true, "the_sign_from_the_free_atom": true}, "by_charge": {"+1": {"mean_from_its_crystal_eV": {"r²SCAN": -2.15, "r²SCAN+rVV10": -2.57, "PBEsol": -2.37}, "mean_from_the_free_atom_eV": {"r²SCAN": -2.83, "r²SCAN+rVV10": -3.34, "PBEsol": -3.15, "HSE06": -2.67, "DD-PBE0": -2.64}, "r²SCAN_lowest_sites": {"cell 1": {"from_its_crystal_eV": -1.77, "charge_correction_in_that_eV": 0.16, "film's_bonds_changed": {"broken": {"Te–O": 7}, "made": {"Te–O": 9}}, "neighbours_Å": "O 2.72, O 2.72, O 2.93, O 3.01, O 3.11, O 3.31, O 3.32, Te 3.36, O 3.42, Te 3.63", "guest's_Bader_charge_e": 0.87, "cell's_moment_μB": 0, "atoms_within_3.6_Å_of_the_guest_xyz": "O -0.26 1.97 -1.85; O -1.72 -1.88 0.96; O -2.73 -0.51 -0.94; O 2.26 -0.54 -1.92; O -0.33 -1.03 2.91; O 2.36 2.24 0.61; O 1.70 -2.50 1.37; Te 2.61 0.85 1.94; O -2.18 2.63 -0.16"}, "cell 2": {"from_its_crystal_eV": -2.54, "charge_correction_in_that_eV": 0.09, "film's_bonds_changed": {"broken": {"Te–O": 18}, "made": {"Te–O": 17}}, "neighbours_Å": "O 2.91, O 2.96, O 3.03, O 3.05, O 3.17, O 3.30, O 3.38, O 3.41, O 3.51, Te 3.60", "guest's_Bader_charge_e": 0.9, "cell's_moment_μB": 0, "atoms_within_3.6_Å_of_the_guest_xyz": "O 0.14 2.07 2.03; O -2.14 0.35 2.01; O -1.63 -2.53 -0.38; O 1.85 -1.51 1.89; O 3.16 0.07 0.21; O -2.11 2.52 -0.34; O 2.02 -1.10 -2.48; O 1.80 2.77 -0.88; O 0.00 -0.10 3.51; Te 1.90 0.84 -2.94"}}}}, "charges_with_no_value": {"0": "In r²SCAN much of the spin lies in the film, away from the guest, in most or all of the cells."}, "run_times": ["the guest's starting places, by geometry alone, 2 runs: 5 to 7 s each on 4 vCPUs (AMD EPYC 9755).", "relaxations with a learned potential, and not DFT, 8 runs (103 atoms): 5 to 21 s each on one shared H100.", "relaxations at each charge, in r²SCAN at the searches' cutoff, in our DFT code, 2 runs (103 atoms): 39 to 63 s each on one H100.", "single points in r²SCAN, then r²SCAN+rVV10, then PBEsol, with the search for lower states, in our DFT code, 4 runs (102 to 103 atoms): 82 to 109 s each on 8 vCPUs (AMD EPYC, AMD EPYC 9755).", "single points in HSE06, then DD-PBE0, with the search for lower states, in our DFT code, 2 runs (102 atoms): 13 to 18 s each on one H200.", "single points in HSE06, then DD-PBE0, with the search for lower states, in our DFT code, 2 runs (103 atoms): 14 to 30 s each on one H100.", "relaxations of the film with the guest taken out, in r²SCAN at the searches' cutoff, in our DFT code, 2 runs (102 atoms): 98 to 249 s each on 4 vCPUs (AMD EPYC 9755).", "single points in r²SCAN, with the search for lower states, in our DFT code, 2 runs (102 atoms): 79 to 92 s each on 8 vCPUs (AMD EPYC 9755).", "relaxations at each charge, in r²SCAN at the searches' cutoff, in our DFT code: 4 s on 4 vCPUs (AMD EPYC 9755).", "the free atom in r²SCAN, in our DFT code (1 atoms): 30 s on 8 vCPUs (AMD EPYC).", "the free atom in r²SCAN+rVV10, in our DFT code (1 atoms): 37 s on 8 vCPUs (AMD EPYC).", "the free atom in PBEsol, in our DFT code (1 atoms): 22 s on 8 vCPUs (AMD EPYC).", "the free atom in HSE06, in our DFT code (1 atoms): 32 s on 8 vCPUs (AMD EPYC).", "the free atom in DD-PBE0, in our DFT code (1 atoms): 50 s on 8 vCPUs (AMD EPYC 9755).", "the guest's own crystal, relaxed in r²SCAN, in our DFT code (1 atoms): 26 s on 8 vCPUs (AMD EPYC).", "the guest's own crystal, relaxed in r²SCAN+rVV10, in our DFT code (1 atoms): 19 s on 8 vCPUs (AMD EPYC).", "the guest's own crystal, relaxed in PBEsol, in our DFT code (1 atoms): 12 s on 8 vCPUs (AMD EPYC)."]}